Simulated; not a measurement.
{"formula": "Sr2Rh3Sb", "space_group": "P6_3/mmc", "property": "Mössbauer parameters", "of": {"nucleus": "121Sb"}, "method": {"name": "r²SCAN", "program": "dft", "known_error": "In our tests its isomer shifts missed 16 measured ones by 0.5 mm/s on average, and its quadrupole couplings missed 83 measured ones of various elements, three of them Sb's, by 10% in the median."}, "notes": ["The parameters are for atoms at rest. Velocities are for the γ ray of 37.13 keV. The coupling is eQVzz, for the ground level's tabulated quadrupole moment Q of −543 mb (Stone, IAEA, INDC(NDS)-0833, 2021).", "The isomer shift is against InSb, from the density at the nucleus by a straight line that is fitted to the measured shifts of 16 sites. In our tests that line put InSb itself at +0.47 mm/s, and not at zero. How well it ranks similar crystals hasn't been tested.", "Spin–orbit coupling is left out, which can move the gradients at and beside Sb. In our tests it moved some heavy elements' by next to nothing, and Bi's in Bi₂Se₃ by over half."], "caution": "Some of these results are doubtful; see the notes after them.", "structure": {"cell": {"a": 5.752, "c": 8.562}, "sites": [["Sr", "4f", "1/3", "2/3", 0.0705], ["Rh", "6h", 0.8266, 0.6532, 0.25], ["Sb", "2a", 0, 0, 0]], "relaxed_in": "r²SCAN", "starting_structure": "a calculated one from the Alexandria database"}, "values": {"sites": {"Sb": {"isomer_shift_mm_per_s": 1.74, "quadrupole_coupling_mm_per_s": -0.11}}}, "ground_state": {"method": "r²SCAN", "program": "dft", "energy_above_hull_meV_per_atom": 98, "magnetic_order": "none"}, "notes_on_the_results": {"notes": ["At Sb, a coarser mesh of k-points changes the quadrupole coupling by 0.07 mm/s.", "So its gradient, in 10²¹ V/m², isn't given as a value: Vzz = +0.25 along c and η = 0.", "By Löwdin's projections, Sb's valence shell holds 1.41 s and 3.28 p electrons, of which the p orbital along the axis of Vzz holds 1.09 electrons, and the two across it 1.09 each on average. These counts move charge from anions to cations, so they compare only between sites with like neighbours, and to about 0.03 electron. In our tests an imbalance of under 0.2 electron followed the gradient poorly. In a few test crystals an s electron was worth about −19 mm/s of shift, and a p electron +1."]}, "run_times": {"this_property": ["r²SCAN single point with electric field gradients (12 atoms, 968 k-points): 12 s on 16 vCPUs (Intel Xeon).", "r²SCAN single point with electric field gradients (12 atoms, 486 k-points): 29 s on 4 vCPUs (Intel Xeon).", "r²SCAN single point (12 atoms, 486 k-points): 18 s on 4 vCPUs (AMD EPYC).", "Together these used 6.3 vCPU-minutes."]}}